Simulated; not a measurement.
{"formula": "CaAg2SnS4", "space_group": "I222", "property": "effective masses", "method": {"name": "r²SCAN without spin–orbit coupling or phonons, as the bare bands' conductivity masses, averaged over each edge's carriers at 300 K", "program": "The DFT code and BoltzTraP2 26.3.1"}, "notes": ["A carrier's mass is the harmonic mean over directions.", "The distance to the next band is the least at one k-point, among the states within 0.1 eV of the edge.", "Coordinates of k are in the reciprocal axes of the conventional cell.", "The remaining notes are on the crystal's structure and ground state.", "r²SCAN puts Cu's and Ag's filled d levels too high, so such a compound's gap is typically 0.6 to 1.1 eV too narrow, and can close."], "caution": "Some of these results are doubtful; see the notes after them.", "values": {"electron_mass_mₑ": 0.36, "electron_masses_by_direction_mₑ": {"along a": 0.25, "along c": 0.43, "along b": 0.49}, "electron_density_of_states_mass_mₑ": 0.36, "effective_density_of_conduction_states_at_300_K_per_cm3": 5.5e+18, "conduction_bottom_at": "Γ", "distance_to_the_next_conduction_band_eV": 1.0, "hole_mass_mₑ": 0.47, "hole_masses_by_direction_mₑ": {"along c": 0.28, "along a": 0.49, "along b": 1.4}, "hole_density_of_states_mass_mₑ": 0.56, "effective_density_of_valence_states_at_300_K_per_cm3": 1e+19, "valence_top_at": "zone-boundary point k = (0, 0, 1)", "distance_to_the_next_valence_band_eV": 1.76}, "structure": {"cell": {"a": 6.885, "b": 7.233, "c": 7.618}, "sites": [["Ag", "4g", 0, 0.2949, 0], ["Ca", "2b", 0.5, 0, 0], ["Sn", "2c", 0, 0, 0.5], ["S", "8k", 0.2, 0.203, 0.6734]], "relaxed_in": "r²SCAN", "starting_structure": "a calculated one from the Alexandria database"}, "ground_state": {"method": "r²SCAN", "program": "dft", "energy_above_hull_meV_per_atom": 53, "magnetic_order": "none"}, "notes_on_the_results": {"notes": ["The gap of these bands, 0.69 eV, is well under HSE06's with spin–orbit coupling, 1.25, so a light band's mass is probably too light."], "on_the_method": {"known_error": "These bands' gap is far from HSE06's, which our tests don't cover, and a light band's mass can then be off by a factor of two or more."}}, "run_times": {"this_property": ["r²SCAN single point with band energies (8 atoms, 5×5×5 k-mesh, bands at 58 k-points): 19 s on 4 vCPUs (AMD EPYC).", "r²SCAN single point with band energies, 5 runs (8 atoms, 5×5×5 k-mesh): from 9 s (bands at 230 k-points) to 12 s (bands at 320 k-points) on 16 vCPUs, summing to 54 s.", "BoltzTraP2, band interpolation and Boltzmann transport (8 atoms, 2 bands, 580 irreducible k-points): 17 s on 4 vCPUs (AMD EPYC).", "Together these used 17 vCPU-minutes."]}}